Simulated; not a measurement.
{"material": "amorphous SiO₂/largely crystalline HfO₂ with an oxide layer of 50% Sc and 50% W", "family": "dipole layers between amorphous silica and largely crystalline hafnia", "design": {"dopant": "W", "codopant": "Sc", "share": 50}, "added_cations_1e14_per_cm2": {"Sc": 3.63, "W": 3.63}, "method": "Learned potentials made this structure. NEP89 quenched the two films, and PET-MAD relaxed them, and then, with every mass set to 25 u, melted the middle of the stack at 5000 K, held it at 3200 K for 4.5 ps, cooled it to 1400 K in 9 ps and then to 100 K, and relaxed it. r²SCAN at 500 eV (PAW, Γ point, dipole correction) then relaxed it for up to 12 steps, towards 0.12 eV/Å. Atoms tagged 0 stayed where the potentials put them, and those tagged 2 moved as one body. The undoped stacks' and crystalline oxides' values were calculated beforehand in the DFT code, with the same PAW files. A threshold shift is the vacuum step of a blank, which is the same stack with a layer of HfO₂, less this stack's.", "check_against_measurements": "This method missed its check: for six elements, differences between mean shifts were 0.32 V off, where 0.25 was allowed and predicting no change gives 0.44. That supports a large change's direction, and not its size. The other quantities are unchecked. Measured with Sc alone, in other stacks: −0.05 V for a whole film of its oxide, with fixed charge taken out (Adachi et al., ECS Transactions 11(4), 157, 2007). No measured shift was compared for W.", "limits": "There is no silicon channel, gate metal or fixed charge, and the layer was put at the interface by hand. The potentials have no explicit long-range electrostatics. PET-MAD's energies favour large dipoles more than r²SCAN's do, so it probably exaggerates differences between layers. The slab's free faces can set its gap. The melt's height is fixed by an assumed volume for each oxide, which the added thickness mostly repeats.", "note": "This is one small glass. Its step scatters from glass to glass by 0.6 to 1.2 V, depending on the layer, so only the mean of many is a prediction. A state's shares are as the DFT code divides it among the atoms, and another division would give other shares.", "zero_of_the_shifts": "The blank only adds HfO₂ to HfO₂, which should shift nothing, yet its vacuum step lies 0.26 ± 0.05 V from that of the stack with no layer, for an unknown cause. So the zero of these shifts is unsure by about that much, and those from the blank were mostly more negative than the measured ones. This layer's mean shift is negative from the blank and positive from the stack with no layer, so the calculation doesn't show which way it moves a threshold.", "threshold_shift_of_all_cells_V": {"mean": -0.121, "standard_error": 0.074, "cells": 128, "mean_from_the_stack_with_no_layer": 0.144}, "r2SCAN": {"vacuum_step_hafnia_less_silica_eV": -0.798, "slab_gap_eV": 2.256, "highest_filled_state_shares": {"O": 0.95, "Si": 0.0, "Hf": 0.05, "W": 0.0, "Sc": 0.01}, "lowest_empty_state_shares": {"O": 0.37, "Si": 0.01, "Hf": 0.01, "W": 0.6, "Sc": 0.0}, "threshold_shift_V": -0.373, "largest_force_left_eV_per_angstrom": 0.108, "dopants": {"Sc": {"effective_coordination_number": 4.92, "oxygen_bond_angstrom": 2.1, "share_of_its_oxygens_on_Si": 0.21, "share_of_its_oxygens_on_Hf": 0.68}, "W": {"effective_coordination_number": 4.55, "oxygen_bond_angstrom": 1.84, "share_of_its_oxygens_on_Si": 0.33, "share_of_its_oxygens_on_Hf": 0.28}}, "Si_O_Si_bridges": 42, "oxygens_on_one_Si": 12, "O_O_bonds": 0}, "structure_from_the_learned_potentials": {"cell_angstrom": [10.5, 10.5, 30.0], "elements": "O O O O O Si Si O O O O O O O Si O O Si O O O Si Si Si Si O O Si O O O Si O Si O O O O O O O Si O O O Si O Si O O Si Si O O Si O Si O O Si Si O O O Si O Si O O Si O Si Hf Hf Hf Hf Hf O O O O Hf O O Hf O Hf Hf Hf O O O O Hf O Hf O O O O O O O O O O O O O O O Hf Hf O Hf O Hf O O O Hf O Hf O O O O Hf O Hf O Hf Hf Hf O O O O O O O O O Hf O W Sc O W Sc O O W O O O O O O O O O W O O O Sc Sc O O", "tags": "11101111001111100001111010001011000001101101100001000001001011000110000121212121212221212211122211122221221121121221221211112211111121221221221111111111111111111111111111", "positions_angstrom": [[1.031, 9.93, 12.322], [2.597, 8.178, 10.661], [2.217, 4.571, 10.109], [6.349, 4.383, 5.854], [7.026, 8.788, 9.555], [3.471, 7.569, 11.853], [2.393, 4.722, 11.696], [5.013, 7.224, 11.5], [3.03, 7.819, 6.206], [0.044, 4.913, 8.585], [1.485, 9.099, 14.852], [8.579, 2.979, 12.288], [10.328, 0.303, 10.04], [5.802, 4.703, 11.394], [2.128, 9.721, 13.507], [4.617, 9.996, 6.375], [5.6, 1.878, 5.86], [1.66, 4.864, 8.641], [2.139, 3.711, 7.609], [7.622, 6.791, 11.26], [6.666, 8.19, 18.951], [8.117, 2.518, 10.762], [2.505, 9.238, 9.473], [7.954, 4.515, 6.118], [6.128, 6.213, 10.854], [3.749, 8.804, 8.555], [10.024, 2.492, 7.54], [2.183, 3.877, 5.988], [6.935, 2.975, 9.744], [4.959, 3.397, 7.934], [3.261, 8.539, 13.15], [3.333, 4.61, 15.492], [3.728, 3.622, 5.558], [8.817, 10.15, 6.254], [9.662, 0.844, 5.523], [1.021, 2.878, 5.392], [1.15, 9.013, 8.553], [3.921, 8.431, 18.927], [6.191, 6.361, 9.234], [2.187, 6.271, 8.046], [3.52, 3.726, 12.241], [4.956, 3.299, 11.646], [5.723, 0.973, 8.333], [9.489, 8.432, 10.07], [2.35, 0.219, 10.195], [6.803, 7.678, 8.405], [1.872, 5.429, 5.579], [10.202, 9.527, 9.037], [5.679, 7.827, 7.236], [2.853, 0.641, 13.734], [5.149, 3.364, 6.306], [10.038, 2.383, 5.912], [9.385, 9.998, 7.756], [8.171, 4.303, 7.734], [5.798, 0.552, 6.751], [4.546, 2.491, 10.294], [9.48, 3.697, 8.482], [8.848, 3.365, 5.372], [7.686, 1.006, 11.06], [4.233, 8.568, 7.041], [8.032, 8.306, 10.78], [9.384, 3.068, 9.948], [7.244, 10.468, 6.371], [8.555, 5.945, 5.602], [9.135, 7.288, 6.321], [2.706, 6.201, 12.136], [5.558, 2.417, 9.057], [8.223, 7.359, 7.68], [0.26, 7.228, 6.499], [1.817, 6.752, 6.534], [8.934, 8.699, 5.52], [1.008, 0.539, 11.124], [1.031, 1.325, 24.192], [6.438, 4.711, 16.809], [3.626, 3.076, 23.107], [0.035, 8.495, 20.502], [8.874, 6.576, 23.083], [8.871, 1.221, 19.0], [2.509, 4.824, 22.811], [3.53, 3.151, 14.815], [7.754, 4.826, 22.799], [4.43, 10.122, 17.634], [4.996, 3.08, 24.58], [7.438, 10.07, 24.617], [6.29, 1.324, 24.203], [6.449, 6.519, 20.749], [3.626, 6.577, 23.104], [5.328, 4.803, 20.512], [8.872, 10.075, 23.082], [2.183, 3.073, 24.628], [3.943, 4.73, 19.102], [9.957, 3.702, 16.819], [6.283, 0.102, 17.953], [6.291, 4.825, 24.2], [10.241, 3.075, 24.559], [1.035, 4.823, 24.194], [1.925, 6.795, 17.279], [1.476, 4.743, 18.811], [6.434, 10.13, 20.627], [5.036, 1.332, 22.621], [5.036, 8.326, 22.62], [7.44, 6.576, 24.614], [2.181, 6.576, 24.62], [4.524, 4.811, 16.545], [7.755, 8.325, 22.796], [10.283, 1.329, 22.602], [9.208, 8.38, 18.956], [6.36, 2.784, 20.224], [10.284, 8.329, 22.604], [3.891, 1.26, 18.967], [7.072, 4.866, 14.865], [6.292, 8.323, 24.198], [7.933, 6.678, 19.288], [7.439, 3.077, 24.616], [1.035, 8.326, 24.191], [6.838, 4.933, 18.87], [3.624, 10.079, 23.103], [4.995, 10.079, 24.575], [9.153, 6.518, 20.952], [2.18, 10.076, 24.624], [7.795, 9.934, 19.182], [3.951, 6.571, 20.942], [2.691, 2.993, 19.247], [3.962, 10.01, 21.084], [10.242, 6.577, 24.558], [4.995, 6.577, 24.58], [9.071, 10.026, 20.986], [5.203, 8.304, 20.504], [3.753, 0.929, 16.233], [2.653, 7.676, 15.653], [10.273, 6.27, 15.973], [0.106, 4.893, 20.482], [8.872, 3.076, 23.084], [5.055, 1.159, 20.584], [2.508, 1.328, 22.809], [10.283, 4.824, 22.606], [3.927, 3.004, 21.01], [2.51, 8.329, 22.81], [5.034, 4.83, 22.621], [1.029, 10.113, 20.128], [10.239, 10.081, 24.557], [7.754, 1.325, 22.805], [1.189, 6.792, 20.334], [7.904, 2.968, 19.038], [4.154, 8.688, 16.241], [8.552, 5.936, 15.064], [4.506, 1.401, 14.423], [1.676, 2.087, 17.781], [10.28, 3.198, 13.078], [2.001, 2.023, 15.934], [3.147, 5.987, 14.708], [5.09, 10.16, 11.47], [6.488, 0.166, 12.279], [6.136, 0.144, 14.031], [7.816, 6.288, 16.805], [1.145, 2.963, 20.527], [0.291, 2.27, 14.474], [7.664, 9.224, 12.082], [5.666, 2.199, 12.623], [9.545, 4.617, 14.034], [9.638, 5.442, 18.678], [7.144, 2.976, 17.183], [0.415, 5.07, 17.225], [9.091, 3.458, 20.676], [8.316, 7.306, 14.105], [1.879, 4.246, 16.21], [10.448, 1.191, 20.467], [2.827, 6.582, 19.154], [0.633, 1.959, 11.832], [1.004, 4.408, 12.462]]}, "structure_after_r2SCAN": {"cell_angstrom": [10.5, 10.5, 30.0], "elements": "O O O O O Si Si O O O O O O O Si O O Si O O O Si Si Si Si O O Si O O O Si O Si O O O O O O O Si O O O Si O Si O O Si Si O O Si O Si O O Si Si O O O Si O Si O O Si O Si Hf Hf Hf Hf Hf O O O O Hf O O Hf O Hf Hf Hf O O O O Hf O Hf O O O O O O O O O O O O O O O Hf Hf O Hf O Hf O O O Hf O Hf O O O O Hf O Hf O Hf Hf Hf O O O O O O O O O Hf O W Sc O W Sc O O W O O O O O O O O O W O O O Sc Sc O O", "tags": "11101111001111100001111010001011000001101101100001000001001011000110000121212121212221212211122211122221221121121221221211112211111121221221221111111111111111111111111111", "positions_angstrom": [[1.087, 9.95, 12.387], [2.57, 8.088, 10.632], [2.208, 4.6, 10.126], [6.349, 4.383, 5.854], [7.026, 8.776, 9.561], [3.475, 7.555, 11.846], [2.396, 4.71, 11.725], [5.015, 7.218, 11.466], [3.03, 7.819, 6.206], [0.044, 4.913, 8.585], [1.376, 8.8, 14.801], [8.643, 2.793, 12.292], [10.357, 0.268, 10.079], [5.775, 4.689, 11.393], [2.118, 9.605, 13.608], [4.617, 9.996, 6.375], [5.6, 1.878, 5.86], [1.66, 4.864, 8.641], [2.139, 3.711, 7.609], [7.622, 6.764, 11.245], [6.776, 7.72, 19.185], [8.133, 2.461, 10.749], [2.501, 9.193, 9.483], [7.954, 4.515, 6.118], [6.123, 6.193, 10.844], [3.749, 8.804, 8.555], [10.024, 2.492, 7.54], [2.183, 3.877, 5.988], [6.935, 2.978, 9.762], [4.959, 3.397, 7.934], [3.314, 8.581, 13.09], [3.373, 4.453, 15.604], [3.728, 3.622, 5.558], [8.817, 10.15, 6.254], [9.662, 0.844, 5.523], [1.021, 2.878, 5.392], [1.15, 9.013, 8.553], [4.062, 7.941, 19.074], [6.198, 6.349, 9.22], [2.187, 6.271, 8.046], [3.505, 3.677, 12.257], [4.948, 3.27, 11.655], [5.723, 0.973, 8.333], [9.494, 8.405, 10.04], [2.39, 0.164, 10.217], [6.803, 7.678, 8.405], [1.872, 5.429, 5.579], [10.202, 9.527, 9.037], [5.679, 7.827, 7.236], [2.792, 0.499, 14.103], [5.149, 3.364, 6.306], [10.038, 2.383, 5.912], [9.385, 9.998, 7.756], [8.171, 4.303, 7.734], [5.798, 0.552, 6.751], [4.535, 2.481, 10.289], [9.48, 3.697, 8.482], [8.848, 3.365, 5.372], [7.662, 0.941, 10.933], [4.233, 8.568, 7.041], [8.048, 8.274, 10.769], [9.383, 3.061, 9.943], [7.244, 10.468, 6.371], [8.555, 5.945, 5.602], [9.135, 7.288, 6.321], [2.76, 6.171, 12.202], [5.561, 2.418, 9.063], [8.223, 7.359, 7.68], [0.26, 7.228, 6.499], [1.817, 6.752, 6.534], [8.934, 8.699, 5.52], [1.06, 0.504, 11.148], [1.142, 0.856, 24.384], [6.407, 4.317, 17.09], [3.736, 2.607, 23.3], [0.123, 8.033, 20.689], [8.985, 6.106, 23.276], [8.937, 0.77, 19.172], [2.62, 4.355, 23.004], [3.676, 3.024, 14.891], [7.865, 4.357, 22.992], [4.537, 9.847, 17.708], [5.107, 2.611, 24.773], [7.549, 9.601, 24.81], [6.401, 0.855, 24.396], [6.541, 6.06, 20.979], [3.737, 6.108, 23.297], [5.413, 4.355, 20.709], [8.983, 9.606, 23.275], [2.294, 2.604, 24.821], [4.109, 4.244, 19.202], [10.046, 3.343, 16.939], [6.436, -0.461, 17.964], [6.402, 4.356, 24.393], [10.351, 2.606, 24.751], [1.146, 4.354, 24.386], [1.835, 6.453, 17.5], [1.592, 4.306, 18.948], [6.508, 9.732, 20.715], [5.146, 0.863, 22.814], [5.147, 7.857, 22.813], [7.55, 6.107, 24.807], [2.292, 6.107, 24.813], [4.55, 4.767, 16.642], [7.866, 7.856, 22.989], [10.394, 0.86, 22.795], [9.31, 7.913, 19.136], [6.451, 2.305, 20.444], [10.394, 7.86, 22.796], [4.018, 0.811, 19.115], [7.098, 4.404, 15.158], [6.403, 7.854, 24.391], [8.027, 6.219, 19.523], [7.55, 2.608, 24.809], [1.146, 7.858, 24.384], [6.945, 4.477, 19.121], [3.735, 9.61, 23.296], [5.106, 9.61, 24.768], [9.27, 6.06, 21.154], [2.291, 9.607, 24.817], [7.889, 9.466, 19.3], [4.041, 6.08, 21.099], [2.797, 2.558, 19.366], [4.051, 9.545, 21.263], [10.352, 6.108, 24.751], [5.106, 6.108, 24.773], [9.159, 9.554, 21.167], [5.287, 7.861, 20.667], [4.127, 0.791, 16.334], [2.396, 7.412, 15.839], [10.256, 5.919, 16.149], [0.229, 4.437, 20.666], [8.983, 2.607, 23.276], [5.114, 0.709, 20.794], [2.618, 0.859, 23.001], [10.394, 4.355, 22.798], [3.996, 2.558, 21.178], [2.621, 7.86, 23.003], [5.144, 4.361, 22.814], [1.097, 9.657, 20.274], [10.35, 9.612, 24.75], [7.865, 0.856, 22.998], [1.295, 6.336, 20.514], [7.958, 2.51, 19.234], [3.853, 8.476, 16.391], [8.505, 5.569, 15.309], [4.633, 1.26, 14.503], [1.912, 1.707, 17.789], [10.345, 3.108, 13.086], [2.168, 1.788, 15.931], [3.024, 5.818, 14.836], [5.121, 10.104, 11.477], [6.536, 0.136, 12.239], [6.26, 0.108, 14.002], [7.824, 5.849, 17.083], [1.232, 2.488, 20.621], [0.411, 2.154, 14.429], [7.727, 9.197, 12.074], [5.689, 2.149, 12.589], [9.524, 4.427, 14.11], [9.755, 5.023, 18.868], [7.086, 2.558, 17.419], [0.48, 4.722, 17.403], [9.188, 3.02, 20.831], [8.114, 6.951, 14.413], [1.954, 3.965, 16.326], [10.502, 0.716, 20.655], [2.939, 6.158, 19.303], [0.746, 1.964, 11.783], [0.995, 4.403, 12.491]]}, "run_times": ["melt and quench of 2 cells with the learned potential PET-MAD, 64 runs (170 atoms): 4,254 to 5,451 s each on 4 vCPUs (AMD EPYC).", "r²SCAN relaxation, 128 runs (170 atoms): 150 to 1,060 s each on 16 vCPUs (AMD EPYC, Intel Xeon).", "HSE06 single point, 4 runs (170 atoms): 448 to 1,343 s each on 16 vCPUs (AMD EPYC, Intel Xeon)."]}